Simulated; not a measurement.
{"formula": "LaPd4Ag2", "space_group": "I4/mmm", "property": "relaxed structure and formation energy", "method": {"name": "r²SCAN", "program": "dft", "known_error": "On alloys and other crystals with few anions or none in our tests, it missed measured formation enthalpies by 0.05 eV per atom and volumes by 1.5% on average. Its competing phases and elements may have used any of our builds. Put on one zero, their energies agreed within 0.13 meV per atom in nine of ten, but about one magnetic run in fifty ended in another state."}, "notes": ["A learned potential took the relaxation's first steps, and DFT finished it. No distortion of lower symmetry was looked for, except any that an order of spins or orbitals brings, so the crystal may be unstable against one.", "The hull is built from a list of measured and predicted phases of these elements, in the same method. Most of those were relaxed by a learned potential and then loosely by DFT, which in a few left the potential's cell as it was.", "In our tests the cohesive energies of 22 transition metals missed by 0.4 eV per atom on average, and a compound carries its elements' errors in proportion.", "The states at the Fermi level are averaged over about 0.1 eV.", "The formation energy is relative to double hcp La, fcc Pd (ferromagnetic in r²SCAN, unlike the real metal; the moments lower that metal by about 10 meV per Pd atom) and fcc Ag.", "Our list of phases has no other structure of this formula, so none was compared."], "structure": {"cell": {"a": 6.848, "c": 5.444}, "sites": [["La", "2a", 0, 0, 0], ["Pd", "8h", 0.3002, 0.3002, 0], ["Ag", "4d", 0, 0.5, 0.25]], "relaxed_in": "r²SCAN", "before_relaxation": {"source": "a calculated one from the Alexandria database", "space_group": "I4/mmm", "cell": {"a": 6.912, "c": 5.492}, "sites": [["La", "2a", 0, 0, 0], ["Pd", "8h", 0.3006, 0.3006, 0], ["Ag", "4d", 0, 0.5, 0.25]]}}, "values": {"formation_energy_eV_per_atom": -0.461, "energy_above_hull_meV_per_atom": 43, "cohesive_energy_eV_per_atom": 4.19, "band_gap_eV": 0.0, "states_at_fermi_level_per_eV_per_atom": 0.41, "unenhanced_sommerfeld_coefficient_mJ_per_K2_per_mol_of_atoms": 0.96, "density_g_per_cm3": 10.15, "volume_Å3_per_atom": 18.24, "magnetic_order": "none", "dimensions_of_bonding": 3, "is_polar": false, "nearest_neighbours_Å": {"Ag–Ag": 2.72, "Pd–Pd": 2.74, "La–Pd": 2.91}, "neighbours": {"La": "12 Pd (4 at 2.91 and 8 at 3.34 Å)", "Pd": "4 Pd (2 at 2.74 and 2 at 2.89 Å), 4 Ag at 2.82 Å and 3 La (1 at 2.91 and 2 at 3.34 Å)", "Ag": "2 Ag at 2.72 Å and 8 Pd at 2.82 Å"}, "shortest_distances_of_other_pairs_Å": {"La–Ag": 3.68}, "lowest_mixture_of_other_formulas": [{"formula": "LaPd3", "space_group": "Pm-3m", "share_of_atoms": 0.476, "formation_energy_eV_per_atom": -0.82, "structure_is_from": "the Materials Project"}, {"formula": "PdAg3", "space_group": "P4/mmm", "share_of_atoms": 0.381, "formation_energy_eV_per_atom": -0.075, "structure_is_by_analogy": true}, {"formula": "LaPd5", "space_group": "P6/mmm", "share_of_atoms": 0.143, "formation_energy_eV_per_atom": -0.594, "structure_is_from": "the Materials Project"}], "energy_above_that_mixture_meV_per_atom": 43}, "notes_on_the_results": {"notes": ["No lower state came from starting with parallel spins."]}, "run_times": {"relaxation_and_ground_state": ["The learned potential PET-MAD, first guess at the structure, which DFT may not use (7 atoms): 14 s on 4 vCPUs (AMD EPYC).", "r²SCAN single point, 5 runs (7 atoms): from 10 s (96 k-points, spin-polarised) to 16 s (9×9×9 k-mesh) on 4 vCPUs (AMD EPYC), summing to 63 s.", "r²SCAN relaxation (7 atoms, 7×7×7 k-mesh, 7 steps): 18 s on 4 vCPUs (AMD EPYC).", "r²SCAN relaxation (7 atoms, 9×9×9 k-mesh, 4 steps): 9 s on 16 vCPUs (AMD EPYC).", "r²SCAN single point with band energies (7 atoms, 7×7×7 k-mesh, bands at 163 k-points): 23 s on 4 vCPUs (AMD EPYC).", "Together these used 10 vCPU-minutes."]}}